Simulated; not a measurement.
{"formula": "LiAlO2", "space_group": "I4_1/amd", "property": "band gap under pressure", "method": {"name": "r²SCAN, from cells of slightly less and more volume with the shape and atoms relaxed, at 0 K", "program": "dft", "known_error": "In our tests of r²SCAN on nine mostly stiff crystals without moments, the gap's dE/d ln V was on average 1.0 eV from the measured one and its dE/dP 7 meV per GPa, though a soft crystal's error per GPa can be many times that."}, "notes": ["The remaining notes are on the crystal's structure and ground state.", "The gap in r²SCAN is typically 20 to 30% too narrow, by our tests."], "structure": {"origin_choice": 2, "cell": {"a": 3.866, "c": 8.303}, "sites": [["Li", "4a", 0, 0.75, 0.125], ["Al", "4b", 0, 0.25, 0.375], ["O", "8e", 0, 0.25, 0.1488]], "relaxed_in": "r²SCAN", "starting_structure": "a calculated one from the Open Quantum Materials Database"}, "values": {"gap_slope_with_pressure_meV_per_GPa": 67.9, "gap_slope_with_log_volume_eV": -11.3, "least_direct_gap_slope_with_log_volume_eV": -11.1, "hydrostatic_bulk_modulus_GPa": 166}, "ground_state": {"method": "r²SCAN", "program": "dft", "energy_above_hull_meV_per_atom": 32, "band_gap_eV": 7.12, "magnetic_order": "none"}, "notes_on_the_results": {"notes": ["With 2% less and more volume (steps of 0.02 in ln V), and the shape and atoms relaxed, the pressure changes by +3.46 and −3.19 GPa, which is a bulk modulus of 166 GPa. Each 1% of volume changes a by 0.24% and c by 0.52%.", "The r²SCAN gap changes by +228 meV when squeezed and by −223 meV when stretched, so dE/d ln V is −11.30 eV and dE/dP is 67.9 meV per GPa.", "The least direct gap changes by +221 meV when squeezed and by −223 meV when stretched, so its dE/d ln V is −11.09 eV and its dE/dP is 66.6 meV per GPa.", "The remaining notes are on the crystal's structure and ground state.", "The crystal lies 32 meV per atom above another structure of this formula, a measured one (COD 9009880) in space group R-3m."]}, "run_times": {"this_property": ["r²SCAN relaxation in a fixed cell, 5 runs (8 atoms, 600 k-points): from 7 s (1 step) to 10 s (3 steps) on 4 vCPUs (AMD EPYC), summing to 43 s.", "r²SCAN single point with band energies, 3 runs (8 atoms, 147 k-points, bands at 39 k-points): 4 to 5 s each on 4 vCPUs (AMD EPYC), summing to 14 s.", "Together these used 3.8 vCPU-minutes."]}}